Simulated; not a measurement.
{"formula": "Ti4Fe3Ni", "space_group": "Pmmm", "property": "Bader charges", "method": {"name": "r²SCAN, with Bader's analysis of the density", "program": "our DFT code", "known_error": "In our tests on over 100 crystals, our DFT code's and VASP's mean charges of an element differed by 0.01 e in the median, and by about 0.3 e at most, in perchlorates, where our DFT code's match a calculation with all the electrons."}, "notes": ["Sites are numbered by element in the order of the structure's list, and are given only where an element's atoms differ by 0.05 e or more.", "A Bader charge is not an oxidation state: in a salt it's usually smaller, and in an alloy it also counts how the atoms share the space.", "Our own script averages the atoms' charges, and gives any maximum of the density on a bond between two like atoms of a non-metal or metalloid to those atoms.", "Electrons between the atoms, as in an electride, count as an atom's unless the density has a maximum there.", "The remaining notes are on the crystal's structure and ground state.", "r²SCAN puts the magnetic metals Cr, Fe and Co too low in energy beside many of their compounds, so one that has been made can seem unstable, most of all where that element is among its competing phases.", "r²SCAN can give a metal moments that are too large, or that the real one lacks, and can choose the wrong order."], "structure": {"cell": {"a": 2.996, "b": 4.214, "c": 8.4}, "sites": [["Ti", "1a", 0, 0, 0], ["Ti", "1c", 0, 0, 0.5], ["Ti", "2r", 0, 0.5, 0.2445], ["Fe", "1f", 0.5, 0.5, 0], ["Fe", "2s", 0.5, 0, 0.2539], ["Ni", "1h", 0.5, 0.5, 0.5]], "relaxed_in": "r²SCAN", "starting_structure": "a calculated one from the Alexandria database"}, "values": {"mean_charges_e": {"Ti": 1.26, "Fe": -1.25, "Ni": -1.31}, "charges_of_unlike_sites_e": {"Ti1": 1.24, "Ti2": 1.3, "Ti3": 1.26, "Fe1": -1.31, "Fe2": -1.22}, "mean_basin_volumes_Å3": {"Ti": 9.9, "Fe": 16.5, "Ni": 16.6}}, "ground_state": {"method": "r²SCAN", "program": "our DFT code", "energy_above_hull_meV_per_atom": 17, "magnetic_order": "ferrimagnetic"}, "run_times": {"this_property": ["Our DFT code, r²SCAN single point with Bader charges (8 atoms, 768 k-points, spin-polarised): 47 s on 16 vCPUs (AMD EPYC)."]}}